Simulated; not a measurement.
{"formula": "ErNiGa4", "space_group": "Cmcm", "property": "plasma frequency and Fermi velocity", "method": {"name": "r²SCAN", "program": "Our DFT code and BoltzTraP2 26.3.1", "known_error": "In our tests on 28 metals, its plasma frequencies missed the measured ones by 13% in the median and were mostly too high, most of all in the magnets Fe and FeSn, at 1.7 and 2.6 times the measured."}, "notes": ["BoltzTraP2 interpolated the bands from 1224 irreducible k-points. The sums over the Fermi surface are at 300 K, without spin–orbit coupling. The plasma frequency is Drude's, unscreened. All electrons are taken to have one mean free path λ, which isn't calculated. Correlations that make electrons heavier are left out.", "The remaining notes are on the crystal's structure and ground state.", "Er is calculated as trivalent, with its 4f electrons held in the core, so their moment and levels are left out. Its PAW file is pslibrary's, regenerated with an added f projector that was set by agreement with VASP."], "values": {"plasma_frequency_eV": 4.85, "rms_fermi_velocity_1e5_m_per_s": 7.12, "resistivity_times_mean_free_path_1e-16_ohm_m2": 16.1, "lowest_plasma_frequency_eV": 3.63, "highest_plasma_frequency_eV": 5.64, "resistivity_times_mean_free_path_along_best_axis_1e-16_ohm_m2": 12.6, "resistivity_times_mean_free_path_along_worst_axis_1e-16_ohm_m2": 25.6}, "structure": {"cell": {"a": 4.036, "b": 15.022, "c": 6.534}, "sites": [["Er", "4c", 0, 0.3795, 0.25], ["Ni", "4c", 0, 0.7246, 0.25], ["Ga", "4a", 0, 0, 0], ["Ga", "4c", 0, 0.5701, 0.25], ["Ga", "8f", 0, 0.1852, 0.0518]], "relaxed_in": "r²SCAN", "starting_structure": "a calculated one from the Materials Project"}, "ground_state": {"method": "r²SCAN", "program": "our DFT code", "energy_above_hull_meV_per_atom": 7, "magnetic_order_without_4f_moments": "none"}, "notes_on_the_results": {"notes": ["The plasma frequency is 5.64 eV along a, 5.06 along c and 3.63 along b, with a root mean square of 4.85. On their own k-mesh, these sums have 0.29 states per eV and atom at the Fermi level.", "The resistivity times λ is 12.6 × 10⁻¹⁶ Ω m² along a, 14.6 along c and 25.6 along b, with a harmonic mean of 16.1."]}, "run_times": {"this_property": ["Our DFT code, r²SCAN single point with band energies, 7 runs (12 atoms, 240 k-points): from 12 s (bands at 201 k-points) to 38 s (bands at 1,224 k-points) on 16 vCPUs, summing to 2.5 min.", "BoltzTraP2, band interpolation and Boltzmann transport, 4 runs (12 atoms, 7 bands): from 5 s (80 irreducible k-points) to 9 s (1,224 irreducible k-points) on 4 vCPUs (AMD EPYC), summing to 28 s.", "Together these used 41 vCPU-minutes."]}}